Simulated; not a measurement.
{"formula": "AcHICl", "space_group": "R3m", "property": "phonon spectrum", "method": {"name": "harmonic phonons by finite displacements in r²SCAN+rVV10", "program": "The DFT code for the forces and phonopy 4.13 for the interpolation, with our own scripts for the force constants and sums", "known_error": "In our tests of r²SCAN on insulators without moments, the highest optical frequency at Γ, without any longitudinal shift, was typically 1.3% from the measured one (91 crystals) and the entropy at 298 K 1.2% (62), with nine in ten within about 6 and 4%, but one soft polar mode was 30% too low."}, "notes": ["The force constants are from frozen waves at 8 distinct wavevectors, on a superlattice that is at least 17 Å across.", "The LO–TO splitting is from Born charges and ε∞ found by perturbation theory with r²SCAN.", "The optical frequencies at Γ are without the shift of the longitudinal modes.", "The sums over the modes are given whether or not the crystal survives to each temperature, and leave out anharmonicity and thermal expansion.", "An instability between the calculated wavevectors could be missed, as could a weak one to a uniform strain.", "The Debye temperature is that of a Debye spectrum with the same mean frequency, and can lie far from the usual one, which rests on the sound waves.", "The dispersion's lines are in the reciprocal axes of the conventional cell, and run from Γ up to the wave that doubles the primitive cell. A point with * is interpolated, which is least sure for the lowest branches, and can make a real mode imaginary. At ζ = 0 the longitudinal modes have their shift for that direction.", "Wavevectors q are in the reciprocal axes of the conventional cell.", "The vibrations are calculated without spin–orbit coupling, which can shift them with such heavy atoms.", "The remaining notes are on the crystal's structure and ground state.", "The gap of a halide in r²SCAN+rVV10 is typically 25 to 35% too narrow, by our tests.", "With spin–orbit coupling a gap in r²SCAN+rVV10 is usually too narrow, so it needn't be nearer the real one than the gap without."], "structure": {"cell": {"a": 4.313, "c": 21.191}, "sites": [["Ac", "3a", 0, 0, 0], ["H", "3a", 0, 0, 0.3353], ["I", "3a", 0, 0, 0.7746], ["Cl", "3a", 0, 0, 0.5859]], "relaxed_in": "r²SCAN+rVV10", "starting_structure": "a calculated one from the Alexandria database"}, "values": {"has_imaginary_modes": false, "highest_frequency_cm-1": 1077, "optical_frequencies_at_gamma_cm-1": [81, 81, 126, 155, 155, 197, 718, 981, 981], "highest_longitudinal_frequency_at_gamma_cm-1": 1077, "frequencies_at_zone_boundary_cm-1": {"q = (0, 0, 3/2)": [18, 18, 31, 78, 78, 126, 155, 155, 214, 733, 981, 981], "q = (1/2, 0, 1/2)": [43, 64, 89, 91, 100, 129, 153, 157, 191, 701, 955, 1051], "q = (0, 1/2, 1)": [44, 66, 88, 91, 101, 130, 153, 157, 190, 701, 955, 1047]}, "dispersion_cm-1": {"(ζ, 0, 0)": {"ζ = 0": [0, 0, 0, 81, 86, 126, 155, 186, 197, 718, 981, 1077], "ζ = 3/8*": [41, 60, 87, 87, 103, 119, 153, 164, 192, 703, 958, 1053], "ζ = 3/4": [24, 47, 71, 84, 100, 119, 154, 169, 196, 712, 968, 1045], "ζ = 9/8*": [25, 30, 42, 80, 87, 123, 155, 167, 206, 724, 977, 1018], "ζ = 3/2": [44, 66, 88, 91, 101, 130, 153, 157, 190, 701, 955, 1047]}, "(ζ, ζ, 0)": {"ζ = 0": [0, 0, 0, 81, 86, 126, 155, 186, 197, 718, 981, 1077], "ζ = 1/6*": [32, 55, 76, 87, 104, 112, 153, 172, 192, 707, 968, 1055], "ζ = 1/4": [45, 73, 88, 94, 104, 118, 147, 162, 189, 700, 961, 1040], "ζ = 1/3*": [48, 79, 91, 94, 113, 117, 143, 158, 187, 698, 959, 1034], "ζ = 1/2": [44, 66, 88, 91, 101, 130, 153, 157, 190, 701, 955, 1047]}, "(0, 0, ζ)": {"ζ = 0": [0, 0, 0, 81, 81, 131, 155, 155, 213, 734, 981, 981], "ζ = 3/8*": [7, 7, 12, 80, 80, 131, 155, 155, 214, 734, 981, 981], "ζ = 3/4*": [13, 13, 22, 79, 79, 129, 155, 155, 214, 734, 981, 981], "ζ = 9/8*": [17, 17, 29, 79, 79, 127, 155, 155, 214, 733, 981, 981], "ζ = 3/2": [18, 18, 31, 78, 78, 126, 155, 155, 214, 733, 981, 981]}}, "density_of_states": {"bin_width_cm-1": 100, "percent_of_modes": [35, 39, 1, 0, 0, 0, 1, 7, 0, 8, 8]}, "mean_frequency_cm-1": 309, "mean_frequency_by_element_cm-1": {"Ac": 90, "H": 902, "I": 82, "Cl": 160}, "debye_temperature_of_the_mean_frequency_K": 592, "widest_gap_cm-1": 484, "branch_groups": [{"branches": 6, "range_cm-1": [0, 131], "kinetic_energy_percent": {"I": 50, "Ac": 44}}, {"branches": 3, "range_cm-1": [143, 214], "kinetic_energy_percent": {"Cl": 88, "Ac": 11}}, {"branches": 1, "range_cm-1": [698, 734], "kinetic_energy_percent": {"H": 99}}, {"branches": 2, "range_cm-1": [955, 1077], "kinetic_energy_percent": {"H": 100}}], "zero_point_energy_meV_per_atom": 57.4, "vibrational_free_energy_meV_per_atom": {"50 K": 56, "100 K": 51, "200 K": 29, "298 K": -2, "600 K": -133, "1000 K": -362}, "vibrational_entropy_J_per_K_mol_atoms": {"50 K": 6.1, "100 K": 14.7, "200 K": 26.2, "298 K": 33.8, "600 K": 48.7, "1000 K": 60.8}, "isochoric_heat_capacity_J_per_K_mol_atoms": {"50 K": 9.3, "100 K": 14.9, "200 K": 18.1, "298 K": 19.8, "600 K": 22.8, "1000 K": 24.1}, "isochoric_specific_heat_at_298_K_J_per_g_K": 0.203, "mean_on_site_force_constant_N_per_m": {"Ac": 145, "H": 50, "I": 56, "Cl": 58}, "rms_displacement_along_one_axis_at_298_K_Å": {"Ac": 0.11, "H": 0.17, "I": 0.129, "Cl": 0.13}, "rms_displacement_along_one_axis_at_0_K_Å": {"Ac": 0.034, "H": 0.14, "I": 0.044, "Cl": 0.059}, "rms_displacement_by_axis_at_298_K_Å": {"Ac": {"c": 0.148, "perpendicular to c": 0.085}, "H": {"c": 0.206, "perpendicular to c": 0.148}, "I": {"c": 0.133, "perpendicular to c": 0.128}, "Cl": {"c": 0.131, "perpendicular to c": 0.13}}}, "ground_state": {"method": "r²SCAN+rVV10", "program": "dft", "energy_above_hull_meV_per_atom": 13, "magnetic_order": "none"}, "notes_on_the_results": {"notes": ["The zone's boundary is listed only where a wave doubles the cell. The softest mode there has 61% of its kinetic energy on Ac and 31% on I, and moves the atoms mostly perpendicular to c."]}, "run_times": {"this_property": ["r²SCAN+rVV10 single point, 29 runs: from 2.1 min (4 atoms, 128 k-points) to 6.9 min (8 atoms, 64 k-points) on 4 vCPUs (Intel Xeon), summing to 2.1 h.", "r²SCAN+rVV10 single point, 29 runs (16 atoms, 32 k-points): 72 s to 3.5 min each on 16 vCPUs, summing to 72 min.", "r²SCAN DFPT permittivity and Born charges with their ground state (4 atoms, 108 k-points, 144-point k-mesh for the field's response in a reduced basis, 400-point k-mesh for the sum of the electric susceptibility): 2.0 min on 4 vCPUs (Intel Xeon).", "phonopy, phonon spectrum and thermal properties from given force constants (4 atoms): 2 s on 4 vCPUs (Intel Xeon).", "phonopy, phonon density of states from given force constants (4 atoms): 1 s on 4 vCPUs (Intel Xeon).", "phonopy, phonon dispersion from given force constants (4 atoms): 1 s on 4 vCPUs (Intel Xeon).", "Together these used 28 vCPU-hours."]}}